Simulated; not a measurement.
{"formula": "Tl2ErBr5", "space_group": "C2/c", "property": "effective masses", "method": {"name": "r²SCAN+rVV10 without spin–orbit coupling or phonons, as the bare bands' conductivity masses, averaged over each edge's carriers at 300 K", "program": "Our DFT code and BoltzTraP2 26.3.1", "known_error": "Without spin–orbit coupling, masses in compounds of Tl, Pb, Bi, Po or At can be far off, and in our tests on two lead chalcogenides were about four times the measured ones or more."}, "notes": ["A carrier's mass is the harmonic mean over directions.", "The distance to the next band is the least at one k-point, among the states within 0.1 eV of the edge.", "Spin–orbit coupling on its heavy atoms can change the masses markedly.", "Real 4f levels, which are left out, can lie within the gap, and then take the place of a band edge.", "Coordinates of k are in the reciprocal axes of the conventional cell.", "The remaining notes are on the crystal's structure and ground state.", "Er is calculated as trivalent, with its 4f electrons held in the core, so their moment and levels are left out. Its PAW file is pslibrary's, regenerated with an added f projector that was set by agreement with VASP.", "The gap in r²SCAN+rVV10 is usually too narrow, but the 4f levels that are left out, above all Pr's and Tb's, can really lie inside a wide gap, and make the real one narrower still.", "With spin–orbit coupling a gap in r²SCAN+rVV10 is usually too narrow, so it needn't be nearer the real one than the gap without.", "The ground state's values with spin–orbit coupling are our DFT code's without it, plus the changes that VASP finds in r²SCAN, since our DFT code can't add it with our PAW files that hold 4f electrons in the core."], "caution": "The crystal's structure or ground state is in some doubt; see the notes after the results.", "structure": {"cell": {"a": 17.321, "b": 7.09, "c": 10.155, "beta": 121.98}, "sites": [["Tl", "8f", 0.1765, 0.5333, 0.5002], ["Er", "4a", 0, 0, 0], ["Br", "4e", 0, 0.8284, 0.25], ["Br", "8f", 0.0673, 0.3275, 0.1585], ["Br", "8f", 0.176, 0.1219, 0.6188]], "relaxed_in": "r²SCAN+rVV10", "starting_structure": "a calculated one from the Alexandria database"}, "values": {"electron_mass_mₑ": 0.8, "electron_masses_by_direction_mₑ": {"along b": 0.41, "at 2° from c": 0.92, "at 2° from the normal to the bc plane": 3.8}, "electron_density_of_states_mass_mₑ": 1.5, "effective_density_of_conduction_states_at_300_K_per_cm3": 4.6e+19, "conduction_bottom_at": "zone-boundary point k = (0.5, 0.5, 0)", "distance_to_the_next_conduction_band_eV": 0.25, "hole_mass_mₑ": 2.9, "hole_masses_by_direction_mₑ": {"at 16° from [10−1]": 1.5, "along b": 4.0, "at 17° from [101]": 7.7}, "hole_density_of_states_mass_mₑ": 7.0, "effective_density_of_valence_states_at_300_K_per_cm3": 4.6e+20, "valence_top_at": "near k = (0.68, 0, −0.26)", "distance_to_the_next_valence_band_eV": 0.0}, "ground_state": {"method": "r²SCAN+rVV10", "program": "our DFT code", "energy_above_hull_meV_per_atom": 9, "magnetic_order_without_4f_moments": "none"}, "notes_on_the_results": {"notes": ["The remaining notes are on the crystal's structure and ground state.", "The crystal's relaxation moved far from the starting structure.", "The ground state's band edges weren't searched for again with spin–orbit coupling, so its gap with that may be too wide."]}, "run_times": {"this_property": ["Our DFT code, r²SCAN+rVV10 single point with band energies, 6 runs (16 atoms, 24 k-points): from 11 s (bands at 32 k-points) to 30 s (bands at 320 k-points) on 16 vCPUs, summing to 1.9 min.", "Our DFT code, r²SCAN+rVV10 single point with band energies (16 atoms, 24 k-points, bands at 1 k-point): 10 s on 4 vCPUs (Intel Xeon).", "BoltzTraP2, band interpolation and Boltzmann transport (16 atoms, 8 bands, 683 irreducible k-points): 12 s on 4 vCPUs (AMD EPYC).", "Together these used 32 vCPU-minutes."]}}